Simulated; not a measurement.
{"series": "Guests making the same hops into vacancies of amorphous Ta₃₆Si₁₄N₅₀, in which only the guest changes", "guest": "Mg", "host": "amorphous Ta₃₆Si₁₄N₅₀", "what": "One Mg atom on a site of Ta, hopping into a vacancy of that site's element beside it. A real glass needn't diffuse by vacancies, which can close up, above all when it's warm.", "method": "Plane-wave PAW DFT in our DFT code, in neutral cells at the host's own lattice, with a Gaussian smearing of 0.1 eV and no vibrational terms. r²SCAN relaxed the atoms to about 0.025 eV/Å, and ran climbing-image elastic bands to 0.06, at the one k-point (¼, ¼, ¼) and without the program's default test that a top has only one unstable direction. Its energies are single points with a search for lower electronic states, on a shifted 2×2×2 mesh, with a smooth cutoff centred on 510 eV, and are extrapolated to no smearing. PBEsol and RPBE have the same structures, scaled to the host's volume in that functional, with no relaxation or search of their own, so a very low barrier can come out negative. They start from r²SCAN's state, or for a foreign guest from V to Ni afresh, with a moment on it.", "search": "The learned potential PET-MAD-S 1.6 tried 24 random vacancies, each with up to three of its nearest like atoms. 20 stayed open at both ends of a hop with a barrier, and each took its easiest such hop. r²SCAN ran 12 of them for the host's own atom, and these are among those that it confirmed. So they aren't a fair sample of all its sites, and probably favour that atom over a guest. A guest starts from that atom's band. The potential also relaxed three bowed paths for it, and r²SCAN ran the lowest that went another way, if that was about as low. Other neighbours' hops, and the vacancy's way back round the guest, weren't tried.", "definitions": "The substitution energy is that of exchanging a host atom for the guest, with both elements as reservoirs. It and the binding count from any lower state to which the host relaxed once its atom was put back (host_settled_by_eV). A vacancy's formation energy is against its own element too. The binding is positive where the guest makes the vacancy cheaper to form. The barrier is the path's top over its start. The activation over the host's own atom is the guest's barrier, less that atom's on the same hop and less the binding. An element's reference is its crystal, relaxed in each functional: hexagonal close-packed Mg; body-centred cubic Ta. A rate is (kT/h) exp(−barrier/kT), with that prefactor assumed, for a guest that is already at the start. It ignores the hop back, and so is no rate of diffusion. Neighbours lie within 0.45 Å of the sum of the two covalent radii. Charges and volumes are Bader's, and are null where the program warned of unstable basins at or beside the guest, and for Be, whose charges proved erratic. Moments are Hirshfeld's, and in a host that is otherwise no magnet a small one on the cell alone may be an artefact. atoms_near lists those within 3.6 Å of the guest, by their x, y and z from it in Å. band is at the one k-point, and gives each image's distance of the guest from its start in Å, and its energy in eV. Of the other bands, an unfinished one was usually stopped as too high, so its top is no saddle, and one to no well ends under 0.05 eV below its top. band's_warnings are the program's own codes. estimated_change_at_a_relaxed_volume_eV comes from the pressures and the bulk modulus, and isn't included in any value.", "lab_check": "This sort of host hasn't been checked. In metallic glasses, changes between guests in the main method's mean activation over the host's own atom missed those in measured activation energies of diffusion by 105% of their size.", "known_errors": "Sites differ, and one guest's barriers in one host scatter by a median 60% of their mean. A missed path leaves a barrier too high. Twice as many bowed paths from another seed moved 48 barriers by a mean of 0.000 eV (0.0% of their mean size). Going from the one k-point to the mesh moved 1309 barriers of voids and vacancies by a mean of 0.05 eV (5% of their mean size), and a 3×3×3 mesh then moved 16 voids' barriers by a mean of 0.02 eV (1% of their mean size). VASP's r²SCAN, on the same structures, differed from 23 barriers by a mean of 0.005 eV (0.5% of their mean size). The test of a top's order left 13 voids' barriers unchanged, 12 of them in metallic glasses. Three more, in trial cells of nitrides, gave no comparison, as the repeat found a lower start. No larger cell was tried.", "the_host": {"cells": "3 periodic cells with no surface, chosen from four or five for a low energy and no strong Bragg peak, though so small a cell can be partly ordered or demixed. Learned potentials quenched them from the melt (NEP89, under 1 GPa, at about 500 K/ps; PET-MAD-S 1.6 at about 200 K/ps), with springs to keep hot anions from pairing. The learned PET-MAD-S 1.6 annealed each briefly and kept whichever of 320 or more local disturbances, swaps of unlike atoms among them, lowered it, and r²SCAN relaxed it to about zero stress. Such a glass can still settle further, and a deposited film can be more porous, less pure or crystalline.", "atoms_in_a_cell": {"N": 56, "Si": 16, "Ta": 40}, "in_r²SCAN_without_spin": {"density_g_cm3": 10.23, "one_cell's_rough_bulk_modulus_GPa": 190, "states_at_the_Fermi_level_per_eV_and_atom": 0.2}}, "over_the_hops": {"on_Ta_sites": {"substitution_energy_eV": {"count": 1, "mean": {"r²SCAN": -0.22, "PBEsol": 0.22, "RPBE": -0.09}, "methods'_agreement_beyond_0.05_eV": {"on_each_member's_sign": {"agree": 0, "disagree": 1}}}, "binding_to_the_vacancy_eV": null, "barrier_eV": null, "activation_over_the_host's_own_atom_eV": null}}, "hops": [{"hop": 1, "cell": 2, "between_sites_of": "Ta", "no_barrier": "From both sites the guest relaxed to within 1 Å of one place, so it makes no hop between them.", "no_binding": "The guest's places with and without the vacancy are 2.8 Å apart, so the difference between two sites would count as binding.", "doubts": ["At the start, the guest lies over 1 Å from its place in the hop of the host's own atom."], "substitution_energy_eV": {"r²SCAN": -0.22, "PBEsol": 0.22, "RPBE": -0.09}, "barrier_of_the_host's_own_atom_eV": {"r²SCAN": 1.01, "PBEsol": 0.99, "RPBE": 1.01}, "vacancy's_formation_energy_with_no_guest_eV": {"r²SCAN": 2.25, "PBEsol": 2.56, "RPBE": 1.8}, "in_r²SCAN": {"with_no_vacancy": {"distance_from_the_site_Å": 0.1, "neighbours": {"N": {"count": 5, "shortest_Å": 2.06, "mean_Å": 2.15}, "Ta": {"count": 7, "shortest_Å": 2.85, "mean_Å": 3.06}}, "charge_e": 1.69, "volume_Å³": 4.7, "moment_μB": 0.0}, "at_the_start": {"neighbours": {"N": {"count": 5, "shortest_Å": 2.07, "mean_Å": 2.15}, "Si": {"count": 2, "shortest_Å": 2.77, "mean_Å": 2.78}, "Ta": {"count": 4, "shortest_Å": 3.04, "mean_Å": 3.27}}, "charge_e": 1.73, "volume_Å³": 5.2, "moment_μB": 0.0, "atoms_near": "N -1.31 1.54 -0.45; N 1.50 -0.99 -1.10; N -0.47 0.37 2.07; N -0.77 -1.99 -0.32; N 1.75 1.24 0.64; Si 0.93 1.34 2.24; Si 0.58 -2.37 -1.35; Ta 2.99 -0.03 -0.57; Ta -2.42 0.80 1.73; N -2.49 -1.29 1.93; Ta -3.03 1.06 -1.23; Ta -2.89 -1.99 0.00; N -1.20 -0.75 -3.21; Ta 2.14 2.50 -1.35; Si -1.26 3.25 -0.88"}}}], "run_times": ["r²SCAN relaxations and elastic bands in our DFT code, for a hop into a vacancy (111 atoms): 35 s on one H200.", "searches for lower electronic states, and single points in r²SCAN, PBEsol and RPBE, in our DFT code, 3 runs (111 to 112 atoms): 42 to 115 s each on one H200.", "a search for paths on the learned potential PET-MAD-S 1.6 (111 atoms): 440 s on 4 vCPUs (AMD EPYC).", "r²SCAN relaxations and elastic bands in our DFT code, for a hop into a vacancy (111 atoms): 623 s on 16 vCPUs (Intel Xeon).", "searches for lower electronic states, and single points in r²SCAN, PBEsol and RPBE, in our DFT code, 2 runs (111 to 112 atoms): 43 to 47 s each on one H100.", "r²SCAN relaxations in our DFT code, of a guest on the host's site (112 atoms): 249 s on 8 vCPUs (AMD EPYC).", "searches for lower electronic states, and single points in r²SCAN, PBEsol and RPBE, in our DFT code (112 atoms): 2,984 s on 16 vCPUs (Intel Xeon).", "r²SCAN relaxation of an element's crystal in our DFT code, 2 runs (1 to 2 atoms): 7 to 11 s each on 8 vCPUs (AMD EPYC).", "PBEsol relaxation of an element's crystal in our DFT code, 2 runs (1 to 2 atoms): 6 to 8 s each on 8 vCPUs (AMD EPYC).", "RPBE relaxation of an element's crystal in our DFT code, 2 runs (1 to 2 atoms): 7 to 9 s each on 8 vCPUs (AMD EPYC)."]}